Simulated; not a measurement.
{"formula": "Rb2NiBr5", "space_group": "I4mm", "property": "relaxed structure and formation energy", "method": {"name": "r²SCAN+U+rVV10 (U = 2.4 eV on Ni)", "program": "dft", "known_error": "On oxides and halides with a U in our tests, it missed measured formation enthalpies by 0.03 eV per atom and volumes by 2% on average. Its competing phases and elements may have used any of our builds. Put on one zero, their energies agreed within 0.13 meV per atom in nine of ten, but about one magnetic run in fifty ended in another state."}, "notes": ["A learned potential took the relaxation's first steps, and DFT finished it. No distortion of lower symmetry was looked for, except any that an order of spins or orbitals brings, so the crystal may be unstable against one.", "The hull is built from a list of measured and predicted phases of these elements, in the same method. Most of those were relaxed by a learned potential and then loosely by DFT, which in a few left the potential's cell as it was.", "The energies of the metals with a U, and of O₂, F₂ and Cl₂, each have a shift that is fitted to measured formation enthalpies.", "A label such as Br1 counts that element's sites, in the structure's order.", "The formation energy is relative to bcc Rb, Ni's fitted energy and solid Br₂.", "Our list of phases has no other structure of this formula, so none was compared.", "In our tests on five chlorides and bromides, the gap in r²SCAN with a U was up to 1.5 eV too narrow.", "r²SCAN+U+rVV10 can choose the wrong magnetic order, or give one to a crystal that really has none."], "caution": "Some of these results are doubtful; see the notes after them.", "structure": {"cell": {"a": 7.499, "c": 9.392}, "sites": [["Rb", "4b", 0, 0.5, 0], ["Ni", "2a", 0, 0, 0.2144], ["Br", "2a", 0, 0, 0.9543], ["Br", "8c", 0.2249, 0.2249, 0.2523]], "relaxed_in": "r²SCAN+U+rVV10 (U = 2.4 eV on Ni)", "before_relaxation": {"source": "a calculated one from the Open Quantum Materials Database", "space_group": "I4mm", "cell": {"a": 7.646, "c": 9.74}, "sites": [["Rb", "4b", 0, 0.5, 0], ["Ni", "2a", 0, 0, 0.2213], ["Br", "2a", 0, 0, 0.9691], ["Br", "8c", 0.2192, 0.2192, 0.2529]]}}, "values": {"formation_energy_eV_per_atom": -1.184, "energy_above_hull_meV_per_atom": 90, "band_gap_eV": 0.3, "gap_is_direct": false, "least_direct_gap_eV": 0.34, "density_g_per_cm3": 3.96, "volume_Å3_per_atom": 33.01, "magnetic_order": "ferromagnetic", "kind_of_order_is_decided_in_this_method": true, "net_moment_μB_per_formula_unit": 1.0, "dimensions_of_bonding": 3, "is_polar": true, "nearest_neighbours_Å": {"Ni–Br": 2.41, "Rb–Br": 3.54}, "neighbours": {"Rb": "10 Br (4 at 3.54, 4 at 3.57 and 2 at 3.77 Å)", "Ni": "5 Br (4 at 2.41 and 1 at 2.44 Å) [NiBr₅ square pyramid]", "Br1": "1 Ni at 2.44 Å and 4 Rb at 3.77 Å", "Br2": "1 Ni at 2.41 Å and 4 Rb (2 at 3.54 and 2 at 3.57 Å)"}, "lowest_mixture_of_other_formulas": [{"formula": "RbNiBr3", "space_group": "P6_3/mmc", "share_of_atoms": 0.625, "formation_energy_eV_per_atom": -1.217, "structure_is_from": "the Materials Project"}, {"formula": "RbBr3", "space_group": "Pnma", "share_of_atoms": 0.25, "formation_energy_eV_per_atom": -1.063, "structure_is_by_analogy": true}, {"formula": "RbBr", "space_group": "Pm-3m", "share_of_atoms": 0.125, "formation_energy_eV_per_atom": -1.985, "structure_is_from": "the Materials Project"}], "energy_above_that_mixture_meV_per_atom": 90}, "notes_on_the_results": {"notes": ["The RbBr in the mixture lies 3 meV per atom below its usual form, which is in space group Fm-3m (COD 9009737).", "The relaxed crystal is itself among the listed phases, one from OQMD.", "Occupations of the d shells' natural orbitals, out of 1 for each spin, with U = 2.4 eV on Ni: Ni, majority 1.00 × 3, 0.99, 0.86 and minority 1.00 × 3, 0.37, 0.21.", "The electrons with a U may settle in several states, and this is the lowest that a search found in this cell.", "The band gap is indirect, from a point near k = (0.17, 0.17, 0) to the zone-boundary point k = (0.5, 0.5, 0.5). Both edges of the gap belong to the majority spin. The least direct gap within one spin lies at the zone-boundary point k = (0.5, 0.5, 0). Here k is in the reciprocal axes of the conventional cell."]}, "run_times": {"relaxation_and_ground_state": ["The learned potential PET-OMat, first guess at the structure, which DFT may not use (8 atoms): 8 s on 4 vCPUs (AMD EPYC).", "r²SCAN+U+rVV10 single point, 9 runs: from 9 s (8 atoms, 3×3×3 k-mesh, spin-polarised, light settings) to 52 s (8 atoms, 6×6×6 k-mesh, spin-polarised) on 4 vCPUs (Intel Xeon), summing to 3.5 min.", "r²SCAN+U+rVV10 single point, 7 runs (spin-polarised): from 11 s (16 atoms, 32 k-points, light settings) to 3.0 min (32 atoms, 64 k-points) on 16 vCPUs, summing to 5.6 min.", "r²SCAN+U+rVV10 relaxation (8 atoms, 75 k-points, spin-polarised, 6 steps): 11 s on 16 vCPUs (AMD EPYC).", "r²SCAN+U+rVV10 search for the lowest filling of the orbitals (8 atoms, 2×2×2 k-mesh, spin-polarised, light settings): 20 s on 4 vCPUs (Intel Xeon).", "r²SCAN+U+rVV10 single point with band energies, 2 runs (8 atoms, 256 k-points, spin-polarised): 27 s (bands at 41 k-points) and 29 s (bands at 62 k-points) on 16 vCPUs (Intel Xeon).", "Together these used 2.1 vCPU-hours."]}}